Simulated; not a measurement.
{"formula": "La2PdO4", "space_group": "I4/mmm", "property": "orbital make-up of the electronic states", "method": {"name": "r²SCAN, with Löwdin's projections of the states", "program": "our DFT code", "known_error": "In our tests on 61 crystals, our DFT code and VASP agreed within 0.05 eV on a centre and 1 point on a share nine times in ten, but another choice of orbitals often changes a share by 10 to 60% of itself, and typically moves a centre by 0.1 eV, or by 0.3 for an early metal's d and 0.7 for a metal's p."}, "notes": ["Our DFT code projects the states on free atoms' orbitals, made orthogonal by Löwdin's method, and our own script averages over energy, so counts and shares are approximate.", "A shell's centre is the mean energy of the middle 80% of its filled states, over all its element's atoms, and its marks are the means around their 10% and 90% points. Its count includes its share of the bonds, so a formally empty shell has one too.", "What a shell has below the lowest energy that is counted, as in the 2s bands of N, O and F, is left out, so its count can be short.", "Energies are from the Fermi level, and states are counted down to −12 eV. A shell may have gaps between its marks, so its centre is a mean and needn't be a level. Weight in a distant band can pull a mark far out, and the centre too.", "Densities of states are of both spins, and are converged to about 5%, except beside narrow peaks and in dips. Those at the Fermi level are averaged over about 0.1 eV, so beside a steep edge they take in its tail.", "The rest of the states lies in shells that aren't named, such as most elements' outer s, or in no orbital, as between the atoms. Most metals' empty p shells aren't projected on, so their neighbours' counts and shares take in part of that weight.", "The d shell of La is wide enough to take in part of the neighbours' states, so its weight in the filled states and at the Fermi level can be too high.", "The f shell of La is empty in the free atom, so its count is mixed in from other states, and its weight in the filled states and at the Fermi level depends much on the projection.", "The remaining notes are on the crystal's structure and ground state.", "A real form can lie above another if it is made at high pressure or temperature. DFT can also misrank two forms, as r²SCAN puts rutile above anatase, and hcp Co above bcc."], "caution": "The crystal's structure or ground state is in some doubt; see the notes after the results.", "structure": {"cell": {"a": 4.064, "c": 12.59}, "sites": [["La", "4e", 0, 0, 0.3493], ["Pd", "2a", 0, 0, 0], ["O", "4c", 0, 0.5, 0], ["O", "4d", 0, 0.5, 0.25]], "relaxed_in": "r²SCAN", "starting_structure": "a measured one from the Crystallography Open Database"}, "values": {"filled_shells": {"La 5d": {"electrons_per_atom": 1.2, "centre_eV": -2.54, "lower_mark_eV": -4.3, "upper_mark_eV": -1.3}, "La 4f": {"electrons_per_atom": 0.2, "centre_eV": -1.61, "lower_mark_eV": -2.9, "upper_mark_eV": -0.7}, "Pd 4d": {"electrons_per_atom": 8.5, "centre_eV": -2.47, "lower_mark_eV": -5.3, "upper_mark_eV": -0.3}, "O 2p": {"electrons_per_atom": 4.8, "centre_eV": -2.36, "lower_mark_eV": -4.9, "upper_mark_eV": -0.7}}, "states_at_the_fermi_level_per_eV_per_atom": null, "mean_states_per_eV_per_atom_in_ranges_from_the_fermi_level": {"−1.5 to 0 eV": 0.93, "−0.3 to 0 eV": 0.82, "0 to 0.3 eV": 0.084, "0 to 1.5 eV": 0.082}, "shares_at_the_fermi_level_percent": {"Pd 4d": 48, "O 2p": 46, "La 5d": 2, "La 4f": 1, "the rest": 3}, "states_at_the_fermi_level_per_eV_per_atom_of_its_element": null}, "ground_state": {"method": "r²SCAN", "program": "our DFT code", "energy_above_hull_meV_per_atom": 43, "magnetic_order": "none"}, "notes_on_the_results": {"notes": ["No value is given for the states at the Fermi level, since the states vary too steeply with energy there for an average to describe them.", "Within 1.5 eV of the Fermi level the density of states, per eV and atom and averaged over about 0.1 eV, is highest (1.42) at −1.20 eV. It stays above half of that from −2.88 to −0.83 eV. Within 1.5 eV of the Fermi level it is lowest (0.037) at +0.25 eV.", "The remaining notes are on the crystal's structure and ground state.", "Another structure of this formula, one from Alexandria in space group Cmce, lies 18 meV per atom below the crystal."]}, "run_times": {"this_property": ["Our DFT code, r²SCAN single point with density of states (7 atoms, 9×9×9 k-mesh, 17×17×17 k-mesh for the density of states): 15 s on 16 vCPUs (AMD EPYC)."]}}